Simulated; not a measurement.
{"material": "amorphous SiO₂/largely crystalline HfO₂ with an oxide layer of 75% Sn and 25% W", "family": "dipole layers between amorphous silica and largely crystalline hafnia", "design": {"dopant": "Sn", "codopant": "W", "share": 25}, "added_cations_1e14_per_cm2": {"Sn": 5.44, "W": 1.81}, "method": "Learned potentials made this structure. NEP89 quenched the two films, and PET-MAD relaxed them, and then, with every mass set to 25 u, melted the middle of the stack at 5000 K, held it at 3200 K for 4.5 ps, cooled it to 1400 K in 9 ps and then to 100 K, and relaxed it. r²SCAN at 500 eV (PAW, Γ point, dipole correction) then relaxed it for up to 12 steps, towards 0.12 eV/Å. Atoms tagged 0 stayed where the potentials put them, and those tagged 2 moved as one body. The undoped stacks' and crystalline oxides' values were calculated beforehand in the DFT code, with the same PAW files. A threshold shift is the vacuum step of a blank, which is the same stack with a layer of HfO₂, less this stack's.", "check_against_measurements": "This method missed its check: for six elements, differences between mean shifts were 0.32 V off, where 0.25 was allowed and predicting no change gives 0.44. That supports a large change's direction, and not its size. The other quantities are unchecked. No measured shift was compared for Sn. No measured shift was compared for W.", "limits": "There is no silicon channel, gate metal or fixed charge, and the layer was put at the interface by hand. The potentials have no explicit long-range electrostatics. PET-MAD's energies favour large dipoles more than r²SCAN's do, so it probably exaggerates differences between layers. The slab's free faces can set its gap. The melt's height is fixed by an assumed volume for each oxide, which the added thickness mostly repeats.", "note": "This is one small glass. Its step scatters from glass to glass by 0.6 to 1.2 V, depending on the layer, so only the mean of many is a prediction. A state's shares are as the DFT code divides it among the atoms, and another division would give other shares.", "zero_of_the_shifts": "The blank only adds HfO₂ to HfO₂, which should shift nothing, yet its vacuum step lies 0.26 ± 0.05 V from that of the stack with no layer, for an unknown cause. So the zero of these shifts is unsure by about that much, and those from the blank were mostly more negative than the measured ones. This layer's mean shift is negative from the blank and positive from the stack with no layer, so the calculation doesn't show which way it moves a threshold.", "threshold_shift_of_all_cells_V": {"mean": -0.111, "standard_error": 0.076, "cells": 116, "mean_from_the_stack_with_no_layer": 0.153}, "r2SCAN": {"vacuum_step_hafnia_less_silica_eV": -0.939, "slab_gap_eV": 1.744, "highest_filled_state_shares": {"O": 0.95, "Si": 0.0, "Hf": 0.05, "W": 0.0, "Sn": 0.0}, "lowest_empty_state_shares": {"O": 0.52, "Si": 0.01, "Hf": 0.02, "W": 0.08, "Sn": 0.38}, "threshold_shift_V": -0.152, "largest_force_left_eV_per_angstrom": 0.449, "dopants": {"Sn": {"effective_coordination_number": 5.0, "oxygen_bond_angstrom": 2.048, "share_of_its_oxygens_on_Si": 0.25, "share_of_its_oxygens_on_Hf": 0.58}, "W": {"effective_coordination_number": 4.81, "oxygen_bond_angstrom": 1.844, "share_of_its_oxygens_on_Si": 0.0, "share_of_its_oxygens_on_Hf": 0.6}}, "Si_O_Si_bridges": 45, "oxygens_on_one_Si": 6, "O_O_bonds": 0}, "structure_from_the_learned_potentials": {"cell_angstrom": [10.5, 10.5, 30.0], "elements": "O O O Si O O Si Si O O O O O O Si O O Si Si O O O Si O O Si Si Si Si O O O Si Si O O O O O O O O O Si O Si O O O O O O Si Si Si O Si O Si O Si O O Si O Si Si O O O O O O O Hf Hf O O O Hf O O O Hf O Hf Hf O O O O Hf O Hf O O Hf O Hf O Hf O O Hf O Hf O O O O O O Hf O O O O Hf Hf Hf O O O O O Hf O Hf O O O Hf Hf Hf O O Hf O Hf O O O O O W W O O Sn O O O O O Sn O O O Sn O O O O O O O Sn Sn Sn O", "tags": "01010100010011000111100111110000001010000111001100110011100000001111001121211112211112222111111121111222212212222111221122211112121121122122112111111111111111111111111111", "positions_angstrom": [[1.491, 1.993, 8.899], [2.576, 3.582, 10.767], [9.067, 2.102, 5.393], [3.59, 0.198, 10.822], [9.126, 8.83, 7.551], [2.599, 5.795, 12.147], [10.117, 4.784, 8.275], [3.852, 3.66, 6.562], [1.049, 8.034, 7.617], [4.273, 9.267, 10.298], [8.272, 7.332, 5.55], [5.706, 0.946, 8.12], [7.541, 2.139, 9.773], [0.224, 10.17, 8.984], [5.2, 6.271, 7.177], [8.322, 10.027, 5.355], [3.523, 3.583, 8.122], [0.796, 0.869, 9.869], [2.075, 4.286, 12.166], [0.457, 4.302, 12.237], [8.778, 8.86, 11.743], [2.605, 4.09, 5.65], [10.39, 8.672, 8.553], [1.93, 0.176, 10.816], [9.104, 6.18, 11.727], [8.54, 2.022, 11.052], [7.468, 9.832, 11.516], [9.65, 4.687, 11.401], [1.323, 4.971, 6.024], [8.034, 4.657, 5.747], [4.728, 7.453, 6.171], [4.507, 6.543, 8.624], [7.152, 0.854, 8.871], [3.943, 8.838, 6.467], [2.57, 7.433, 10.209], [4.949, 4.838, 6.472], [10.088, 4.682, 9.844], [9.481, 3.463, 7.571], [6.614, 1.457, 5.674], [8.233, 0.871, 7.652], [0.058, 4.29, 5.285], [7.239, 10.06, 9.876], [9.445, 1.811, 16.327], [3.81, 7.974, 9.333], [1.112, 4.947, 7.652], [1.286, 8.006, 6.005], [10.063, 1.562, 10.669], [3.888, 1.518, 9.886], [4.82, 10.1, 6.04], [6.773, 6.34, 7.438], [8.574, 3.512, 11.685], [10.046, 7.706, 9.777], [9.26, 3.594, 5.954], [5.319, 1.043, 6.53], [2.898, 2.729, 9.398], [3.181, 8.188, 12.808], [2.578, 3.808, 15.236], [9.29, 6.03, 7.635], [9.034, 8.709, 5.926], [0.013, 8.662, 5.277], [8.076, 6.075, 6.554], [2.578, 8.879, 5.616], [1.52, 6.485, 5.527], [8.101, 0.973, 6.029], [8.712, 4.673, 16.087], [2.278, 7.329, 11.823], [9.758, 7.638, 11.369], [0.709, 7.713, 12.097], [3.565, 8.89, 8.046], [4.25, 2.17, 6.134], [4.103, 0.442, 12.324], [7.917, 0.851, 12.002], [6.954, 5.322, 24.017], [2.437, 4.175, 20.93], [4.242, 5.559, 24.117], [4.585, 1.172, 19.876], [3.102, 7.533, 16.169], [4.193, 9.832, 19.247], [0.062, 5.01, 22.127], [4.359, 1.656, 24.156], [8.266, 0.207, 24.159], [4.768, 7.367, 20.173], [7.63, 3.822, 20.836], [9.387, 5.346, 20.31], [0.77, 1.966, 18.0], [7.024, 7.249, 23.33], [1.46, 3.515, 22.548], [5.32, 7.272, 24.55], [0.04, 3.439, 24.136], [8.353, 3.122, 18.432], [0.052, 3.752, 19.642], [7.961, 1.758, 19.909], [1.897, 10.148, 17.31], [3.683, 5.591, 19.946], [8.294, 1.341, 21.849], [1.138, 4.15, 16.022], [9.616, 9.029, 23.952], [5.43, 0.236, 16.45], [6.481, 4.258, 18.763], [5.189, 5.694, 17.989], [4.954, 6.786, 16.297], [8.083, 8.007, 24.723], [8.369, 6.132, 22.186], [9.232, 5.059, 23.71], [5.749, 1.906, 22.723], [2.76, 8.571, 20.103], [2.773, 2.066, 23.075], [4.952, 5.346, 22.302], [6.18, 2.147, 19.096], [2.388, 4.972, 23.554], [3.037, 10.448, 24.316], [8.541, 8.963, 22.242], [6.444, 3.828, 22.568], [9.392, 0.441, 19.439], [5.034, 4.096, 20.123], [2.614, 4.541, 18.427], [10.315, 6.719, 24.196], [4.232, 8.886, 23.786], [5.997, 8.687, 19.502], [10.221, 0.252, 17.511], [4.689, 3.606, 24.631], [5.55, 10.467, 24.276], [8.077, 3.246, 23.615], [2.547, 7.104, 18.689], [2.803, 1.506, 20.676], [9.65, 8.95, 20.303], [6.215, 3.484, 16.79], [9.444, 1.751, 23.493], [7.881, 7.839, 16.197], [0.264, 0.301, 24.104], [5.519, 8.432, 14.96], [10.026, 3.521, 17.433], [6.886, 0.066, 22.651], [1.974, 2.873, 19.378], [5.763, 8.316, 17.534], [2.935, 7.299, 24.012], [1.746, 0.17, 22.583], [3.589, 1.865, 18.274], [1.352, 6.776, 22.805], [5.857, 8.72, 22.383], [0.408, 1.78, 22.032], [8.007, 5.788, 18.817], [0.894, 8.745, 22.919], [2.543, 6.866, 21.224], [7.104, 4.172, 15.425], [6.861, 9.541, 16.183], [10.462, 9.973, 15.533], [6.412, 0.111, 20.521], [3.492, 0.757, 16.601], [3.123, 10.038, 14.91], [0.53, 7.212, 16.102], [6.111, 5.623, 14.987], [7.972, 10.258, 17.369], [3.38, 9.463, 21.975], [1.87, 5.958, 17.11], [3.172, 2.38, 15.6], [10.43, 5.621, 18.011], [7.292, 2.967, 14.199], [4.594, 9.395, 13.468], [6.257, 9.21, 12.32], [2.511, 3.697, 13.595], [1.141, 9.672, 20.561], [7.609, 10.295, 14.743], [10.318, 7.087, 20.528], [3.402, 5.13, 15.774], [10.12, 8.734, 18.228], [9.211, 7.113, 17.435], [9.398, 1.025, 14.374], [1.644, 8.866, 15.736], [7.897, 8.302, 19.614]]}, "structure_after_r2SCAN": {"cell_angstrom": [10.5, 10.5, 30.0], "elements": "O O O Si O O Si Si O O O O O O Si O O Si Si O O O Si O O Si Si Si Si O O O Si Si O O O O O O O O O Si O Si O O O O O O Si Si Si O Si O Si O Si O O Si O Si Si O O O O O O O Hf Hf O O O Hf O O O Hf O Hf Hf O O O O Hf O Hf O O Hf O Hf O Hf O O Hf O Hf O O O O O O Hf O O O O Hf Hf Hf O O O O O Hf O Hf O O O Hf Hf Hf O O Hf O Hf O O O O O W W O O Sn O O O O O Sn O O O Sn O O O O O O O Sn Sn Sn O", "tags": "01010100010011000111100111110000001010000111001100110011100000001111001121211112211112222111111121111222212212222111221122211112121121122122112111111111111111111111111111", "positions_angstrom": [[1.491, 1.993, 8.899], [2.606, 3.628, 10.671], [9.067, 2.102, 5.393], [3.64, 0.195, 10.777], [9.126, 8.83, 7.551], [2.686, 5.778, 12.173], [10.117, 4.784, 8.275], [3.852, 3.66, 6.562], [1.049, 8.034, 7.617], [4.276, 9.234, 10.285], [8.272, 7.332, 5.55], [5.706, 0.946, 8.12], [7.542, 2.1, 9.843], [0.223, 10.155, 9.035], [5.2, 6.271, 7.177], [8.322, 10.027, 5.355], [3.523, 3.583, 8.122], [0.84, 0.86, 9.876], [2.143, 4.274, 12.083], [0.528, 4.309, 12.216], [8.884, 8.822, 11.735], [2.605, 4.09, 5.65], [10.39, 8.672, 8.553], [1.98, 0.189, 10.834], [9.132, 6.143, 11.729], [8.612, 2.004, 11.059], [7.584, 9.761, 11.471], [9.698, 4.661, 11.403], [1.323, 4.971, 6.024], [8.034, 4.657, 5.747], [4.728, 7.453, 6.171], [4.507, 6.543, 8.624], [7.152, 0.854, 8.871], [3.943, 8.838, 6.467], [2.58, 7.402, 10.202], [4.949, 4.838, 6.472], [10.086, 4.648, 9.842], [9.481, 3.463, 7.571], [6.614, 1.457, 5.674], [8.233, 0.871, 7.652], [0.058, 4.29, 5.285], [7.335, 10.066, 9.864], [9.787, 1.779, 15.955], [3.811, 7.952, 9.315], [1.112, 4.947, 7.652], [1.286, 8.006, 6.005], [10.137, 1.594, 10.682], [3.901, 1.512, 9.835], [4.82, 10.1, 6.04], [6.773, 6.34, 7.438], [8.629, 3.482, 11.728], [10.085, 7.668, 9.765], [9.26, 3.594, 5.954], [5.319, 1.043, 6.53], [2.907, 2.718, 9.358], [3.169, 8.203, 12.809], [2.807, 3.714, 15.007], [9.29, 6.03, 7.635], [9.034, 8.709, 5.926], [0.013, 8.662, 5.277], [8.076, 6.075, 6.554], [2.578, 8.879, 5.616], [1.52, 6.485, 5.527], [8.101, 0.973, 6.029], [8.846, 4.505, 15.81], [2.312, 7.29, 11.808], [9.817, 7.577, 11.354], [0.752, 7.65, 12.103], [3.565, 8.89, 8.046], [4.25, 2.17, 6.134], [4.285, 0.439, 12.225], [8.148, 0.758, 12.057], [7.27, 5.214, 23.761], [2.691, 4.067, 20.625], [4.558, 5.451, 23.861], [4.838, 1.026, 19.648], [3.35, 7.46, 15.917], [4.477, 9.692, 18.979], [0.384, 4.923, 21.853], [4.674, 1.548, 23.9], [8.582, 0.1, 23.903], [5.036, 7.203, 19.907], [7.906, 3.704, 20.554], [9.628, 5.236, 20.148], [0.996, 1.899, 17.721], [7.339, 7.142, 23.074], [1.776, 3.407, 22.291], [5.636, 7.164, 24.294], [0.355, 3.332, 23.88], [8.598, 2.965, 18.12], [0.308, 3.723, 19.315], [8.21, 1.669, 19.65], [2.044, 10.069, 16.905], [3.871, 5.482, 19.649], [8.613, 1.212, 21.567], [1.39, 4.111, 15.774], [9.932, 8.922, 23.696], [5.621, 0.067, 16.237], [6.742, 4.153, 18.482], [5.551, 5.564, 17.555], [5.134, 6.493, 15.88], [8.398, 7.9, 24.467], [8.685, 6.024, 21.93], [9.548, 4.951, 23.454], [6.065, 1.798, 22.467], [3.009, 8.468, 19.836], [3.088, 1.958, 22.818], [5.268, 5.238, 22.046], [6.408, 2.047, 18.894], [2.704, 4.864, 23.298], [3.352, 10.34, 24.06], [8.857, 8.855, 21.985], [6.76, 3.72, 22.312], [9.585, 0.335, 19.054], [5.29, 4.077, 19.787], [2.84, 4.457, 18.095], [10.631, 6.611, 23.94], [4.547, 8.778, 23.53], [6.246, 8.562, 19.354], [10.517, 0.172, 17.208], [5.005, 3.499, 24.375], [5.866, 10.359, 24.02], [8.393, 3.138, 23.359], [2.797, 7.013, 18.414], [3.065, 1.404, 20.411], [9.915, 8.906, 20.048], [6.476, 3.258, 16.525], [9.759, 1.643, 23.237], [8.038, 7.617, 15.986], [0.58, 0.194, 23.848], [5.708, 8.219, 14.719], [10.271, 3.509, 17.198], [7.202, -0.042, 22.394], [2.235, 2.774, 19.086], [5.991, 8.227, 17.331], [3.251, 7.192, 23.756], [2.061, 0.062, 22.327], [3.829, 1.721, 18.043], [1.667, 6.669, 22.549], [6.172, 8.612, 22.127], [0.714, 1.682, 21.764], [8.265, 5.644, 18.615], [1.209, 8.638, 22.663], [2.768, 6.764, 20.922], [7.348, 3.854, 15.137], [6.942, 9.245, 16.02], [10.606, 10.022, 15.022], [6.691, -0.029, 20.269], [3.705, 0.674, 16.363], [3.373, 10.009, 14.683], [0.751, 7.206, 15.727], [6.349, 5.241, 14.569], [8.304, 10.164, 16.762], [3.675, 9.353, 21.682], [2.048, 5.958, 16.809], [3.46, 2.329, 15.415], [10.631, 5.603, 17.61], [7.746, 2.382, 14.131], [4.749, 9.324, 13.287], [6.317, 9.063, 12.096], [2.669, 3.525, 13.39], [1.377, 9.565, 20.241], [7.518, 9.955, 14.309], [10.49, 7.017, 20.14], [3.675, 5.045, 15.419], [10.443, 8.689, 17.908], [9.294, 7.104, 17.428], [8.966, 0.729, 14.5], [1.872, 8.768, 15.305], [8.201, 8.236, 19.118]]}, "run_times": ["melt and quench of 2 cells with the learned potential PET-MAD, 64 runs (170 atoms): 2,104 to 5,144 s each on 4 vCPUs (AMD EPYC, Intel Xeon).", "r²SCAN relaxation, 128 runs (170 atoms): 124 to 938 s each on 16 vCPUs (AMD EPYC, Intel Xeon).", "HSE06 single point, 3 runs (170 atoms): 432 to 1,078 s each on 16 vCPUs (AMD EPYC, Intel Xeon)."]}